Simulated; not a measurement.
{"step": "Rh(CH2CHCH2)2* → Rh(CH2CHCH2)* + CH2CHCH2*", "face": "Rh(100)", "about": "Part of a network of reactions for the thermal atomic layer deposition of Rh on itself. The slab was cut from the crystal at rev-vdW-DF2's lattice (a = 3.811 Å), and is 7.6 Å thick, with its lowest 60% of atoms held. In rev-vdW-DF2 its surface energy is 14% above that of the lowest face that was tried, (111). In rev-vdW-DF2's tests of this slab with Cl, CO and an adatom, a finer k-mesh than the energies' moved an energy of adsorption by up to 0.01 eV (0.6%), a wider cell (where the site was the same) by 0.007 eV (0.4%), and more held layers by 0.02 eV (1.1%), where the percentages are of those energies' mean size.", "method": "Plane-wave PAW DFT in our DFT code. rev-vdW-DF2 made the structures and vibrations, from starts that learned potentials proposed, and r²SCAN+rVV10, optB88-vdW and RPBE are single points on those structures. optB88-vdW is close kin to rev-vdW-DF2, so their agreement shows little, and RPBE has no dispersion, so it binds large fragments too weakly. A star marks what is adsorbed. Each fragment is alone in its cell on a clean face, where a film that grows is crowded and rough. Energies are electronic, with no zero-point energy unless they say so. The slab is Rh80, with its lowest 48 atoms held, in a cell of 1.16 nm² by 25 Å, with a dipole correction. Its k-mesh is 2×2 shifted for structures and 3×3 for energies, which are extrapolated from a Gaussian smearing of 0.2 eV. Each energy had a search for lower electronic states. rev-vdW-DF2's also tested for a magnet, and the other methods have spin only where it found one. Wavenumbers are with the slab held still, so by the reduced mass the stretch of a bond to one of its atoms is too low, by up to about half where that atom is much the lighter. Reactants and products are each at their lowest found, and apart, from runs that aren't among those timed here. Atoms count as bonded within 1.22 times the sum of their covalent radii plus 0.1 Å, and hollows of different stacking aren't told apart.", "search": "The learned potential PET-MAD began 32 scans, and refined the lowest, which it also tried at 24 other places. Another learned potential climbed from 32 copies of the lowest tops. DFT tried 4 of the lowest paths, and a lower one may exist. Moves between sites and conformers are taken to be faster than the step. One calculator jumped between all these structures, which is the likely cause of any warning on its trajectory's energy.", "known_errors": ["Against 15 barriers of small molecules on Ru, Rh, Ir and NiAl, derived from measurements (three are those of functionals that match molecular beams, one of them RPBE), the mean absolute error was 0.41 eV (46% of the mean size) in rev-vdW-DF2, 0.50 (55%) in r²SCAN+rVV10, 0.35 (39%) in optB88-vdW and 0.16 (18%) in RPBE. On average rev-vdW-DF2 put the 7 from the gas 0.56 eV (77%) too low, the 5 splittings on the surface 0.29 eV (31%) too low and the 3 recombinations 0.28 eV (22%) too high. In rev-vdW-DF2, 29 differences between them of over 0.2 eV (0.87 on average) were 58% off, and 86% had the right sign. So rev-vdW-DF2 missed our pass mark (0.2 eV and 25%, with differences under 50% off and 85% right in sign). RPBE met it. Trends between faces are barely tested. No measured case had a halogen, a precursor or a large ligand, or was on Mo or a silicide.", "In all 26 whole reactions that were checked against tabulated enthalpies (of metal halides, carbonyls and RuO₄), all four methods put the way from the gaseous precursor to the film too far uphill, by a mean 1.6 to 1.9 eV a molecule (47% to 57% of the mean size). Their spread doesn't show this error, and how it's shared among the steps is unknown.", "A random 162 steps were searched again on PET-MAD alone, about three times as hard and from another seed. In rev-vdW-DF2 its top was over 0.1 eV lower (about 14% of a typical barrier) in 24, and that much higher in 11. Only 10 of the lower ones were converged saddles that lead to the products, and those were at most 0.5 eV lower.", "As a test of the program alone, VASP made r²SCAN+rVV10 single points on the same structures for 1099 steps of smaller fragments without spin. Its barriers differed from our DFT code's by a mean 0.004 eV (0.6% of their mean size), and by at most 0.03."], "outcome": "The top is a saddle that was converged on DFT's forces, with a negative curvature along its mode. DFT relaxations from its two sides gave the structures before and after it. Those could stop at 0.05 eV/Å, so either may be a shelf and no true minimum.", "top_above_the_reactants_eV": {"rev-vdW-DF2": 0.28, "r²SCAN+rVV10": 0.33, "optB88-vdW": 0.23, "RPBE": 0.25, "range": "0.10 eV, 37% of their mean size (0.10 eV without RPBE)"}, "reaction_energy_eV": {"rev-vdW-DF2": -0.07, "r²SCAN+rVV10": -0.03, "optB88-vdW": -0.14, "RPBE": -0.14, "range": "0.11 eV, of values near zero (0.11 eV without RPBE)", "signs": "too near zero to tell"}, "rates": {"about": "By transition-state theory, at kT/h over the highest in free energy of the top and the two sides, with no tunnelling, diffusion or count of equivalent paths. Where two fragments meet, a constant is per site, and is to be multiplied by both coverages. The adsorbate's atoms vibrate harmonically on a rigid slab, with imaginary modes and those under 50 cm⁻¹ raised to that, which understates the entropy of what is loosely bound.", "°C": [200, 300, 400], "forward": {"rev-vdW-DF2_zero_point_change_to_the_top_eV": -0.03, "rev-vdW-DF2_prefactor_over_the_top_at_300_°C_per_s": "5.5e+12", "log10_rate_constant_per_s": {"rev-vdW-DF2": [10.0, 10.5, 10.9], "r²SCAN+rVV10": [9.5, 10.1, 10.5], "optB88-vdW": [10.5, 11.0, 11.3], "RPBE": [10.3, 10.8, 11.1], "range": [1.0, 0.9, 0.8], "range_without_RPBE": [1.0, 0.9, 0.8]}}, "backward": {"rev-vdW-DF2_zero_point_change_to_the_top_eV": -0.03, "rev-vdW-DF2_prefactor_over_the_top_at_300_°C_per_s": "1.8e+12", "log10_rate_constant_per_s": {"rev-vdW-DF2": [8.9, 9.5, 9.9], "r²SCAN+rVV10": [8.8, 9.4, 9.8], "optB88-vdW": [8.7, 9.3, 9.7], "RPBE": [8.4, 9.1, 9.6], "range": [0.5, 0.4, 0.3], "range_without_RPBE": [0.2, 0.2, 0.2]}}}, "in_rev-vdW-DF2": {"apart": {"Rh(CH2CHCH2)2*": "Rh to 4 Rh; C to 2 Rh (×2); H to 1 Rh; C to 1 Rh (×2)", "Rh(CH2CHCH2)*": "Rh to 4 Rh; C to 1 Rh (×2)", "CH2CHCH2*": "C to 1 Rh (×2); C to 2 Rh"}, "along_the_path": {"before": {"eV_against_the_top_on_the_structures_mesh": -0.17, "parting_Rh1–C7_Å": 2.45, "bonded": "Rh to 4 Rh; C to 1 Rh (×3); C to 2 Rh; H to 1 Rh"}, "top": {"eV_against_the_top_on_the_structures_mesh": 0.0, "parting_Rh1–C7_Å": 3.08, "bonded": "Rh to 4 Rh; C to 1 Rh (×2); C to 2 Rh (×2); H to 1 Rh"}, "after": {"eV_against_the_top_on_the_structures_mesh": -0.23, "parting_Rh1–C7_Å": 4.1, "bonded": "Rh to 4 Rh; C to 1 Rh (×3); C to 2 Rh; H to 1 Rh"}}, "at_the_top": {"bonds_to_the_slab_Å": {"Rh1–Rh(s)": [2.53, 2.56, 2.6, 2.6], "C2–Rh(s)": [2.12], "C5–Rh(s)": [2.15], "C7–Rh(s)": [2.28, 2.4], "C10–Rh(s)": [2.12, 2.48], "H12–Rh(s)": [1.97]}, "own_bonds_Å": {"C2–C5": 1.46, "C5–C7": 1.45, "C10–H12": 1.14, "Rh1–C13": 2.19, "C10–C13": 1.47, "Rh1–C15": 2.12, "C13–C15": 1.41}, "bader_charge_e": -0.29, "bader_charges_e": {"Rh1": 0.11, "C2": -0.11, "C5": -0.08, "C7": -0.17, "C10": -0.15, "C13": -0.06, "C15": -0.12}, "work_function_eV": {"clean": 5.37, "with_it": 4.41}, "d_band_centre_of_the_bonded_atoms_when_clean_eV": -1.69, "largest_move_of_a_slab_atom_Å": 0.19, "wavenumbers_cm-1": "156i 63 104 105 117 124 137 154 183 285 353 381 385 404 417 455 458 582 642 665 684 781 868 879 889 907 915 949 954 956 1104 1126 1142 1151 1199 1291 1305 1338 1380 1388 1455 2478 2486 2931 2957 2982 3001 3017 3022 3050 3085", "structure_Å": "Rh1 0.00 0.00 1.75; C2 3.97 0.78 2.10; H3 3.04 1.26 2.43; H4 4.86 1.23 2.56; C5 3.95 -0.67 2.09; H6 4.83 -1.19 2.51; C7 2.72 -1.43 2.01; H8 2.74 -2.45 2.40; H9 1.83 -0.85 2.40; C10 -1.55 2.53 1.95; H11 -2.57 2.30 2.32; H12 -1.44 3.66 1.96; C13 -0.47 1.90 2.73; H14 0.46 2.47 2.79; C15 -0.66 0.80 3.60; H16 -1.67 0.42 3.77; H17 0.07 0.60 4.39; Rh(s) 1.45 -1.42 0.11; Rh(s) 1.40 1.35 0.02; Rh(s) -1.30 -1.35 0.05; Rh(s) -1.39 1.44 0.14; Rh(s) 4.09 1.34 0.06; Rh(s) 4.11 -1.35 0.06; Rh(s) -1.31 4.10 0.04"}}, "run_times": ["a search for a fragment's poses with the learned potential PET-MAD (97 atoms): 824 s on 16 vCPUs (Intel Xeon).", "a search for a step's saddles with the learned potential PET-MAD (97 atoms): 2,980 s on 16 vCPUs (AMD EPYC).", "rev-vdW-DF2 search for a saddle and its ends in our DFT code, with the learned potential PET-MAD choosing the steps, 2 runs (97 atoms): 1,219 to 1,374 s each on 16 vCPUs (AMD EPYC, Intel Xeon).", "rev-vdW-DF2 relaxation of a slab in our DFT code (80 atoms): 67 s on 16 vCPUs (Intel Xeon).", "rev-vdW-DF2 single point on a slab in our DFT code, with a search for lower electronic states, 3 runs (80 to 97 atoms): 36 to 509 s each on 16 vCPUs (AMD EPYC).", "r²SCAN+rVV10 single point on a slab in our DFT code, with a search for lower electronic states, 2 runs (80 to 97 atoms): 157 to 236 s each on 16 vCPUs (AMD EPYC).", "optB88-vdW single point on a slab in our DFT code, with a search for lower electronic states, 2 runs (80 to 97 atoms): 82 to 129 s each on 16 vCPUs (AMD EPYC, Intel Xeon).", "RPBE single point on a slab in our DFT code, with a search for lower electronic states, 2 runs (80 to 97 atoms): 128 to 153 s each on 16 vCPUs (Intel Xeon).", "searches for saddles and their ends with a learned potential, and not DFT (97 atoms): 24 s on one shared H100.", "rev-vdW-DF2 force constants of an adsorbate by finite differences in our DFT code, 3 runs (97 atoms): 908 to 1,692 s each on 16 vCPUs (Intel Xeon)."]}